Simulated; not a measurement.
{"formula": "MoO3", "space_group": "R3c", "property": "Seebeck coefficient against doping and temperature", "of": {"carriers": "holes"}, "method": {"name": "Boltzmann equation at a constant relaxation time, on HSE06's bands with spin–orbit coupling, as our own script fitted them to its levels and r²SCAN's", "program": "The DFT code and BoltzTraP2 26.3.1", "known_error": "In our only tests with gaps over 1 eV in r²SCAN, on three oxides and TiCoSb, whose gaps reach 2.2 eV, it fell short of all 14 measured coefficients, typically by a third."}, "notes": ["BoltzTraP2 interpolated the bands from 637 k-points that symmetry leaves distinct, and misses further points near the edges by about 2 meV.", "Each mass is that of one parabolic band with as many holes and the same conductivity or Seebeck coefficient.", "The values without an axis are for grains of all orientations side by side.", "While one sign of carrier conducts, the coefficient depends on how the relaxation time changes with energy, and not on its length. The second set of values has scattering in proportion to the density of states, which in doped crystals missed measurements by more, nearly always falling short, and sometimes had the wrong sign.", "Doping only moves the Fermi level in the static crystal's bands, which is crude at 10²¹ per cm³. Phonon drag and polarons are left out, and whether the crystal can be so doped or so heated isn't calculated.", "The remaining notes are on the crystal's structure and ground state.", "The gap in r²SCAN is typically 20 to 30% too narrow, by our tests."], "caution": "Some of these results are doubtful; see the notes after them.", "structure": {"cell": {"a": 5.266, "c": 13.459}, "sites": [["Mo", "6a", 0, 0, 0], ["O", "18b", 0.0002, 0.4286, 0.2747]], "relaxed_in": "r²SCAN", "starting_structure": "a calculated one from the Alexandria database"}, "values": {"net_doping_per_cm3": [1e+18, 1e+19, 1e+20, 1e+21], "seebeck_coefficient_microvolt_per_K": {"300 K": [757, 559, 365, 190], "600 K": [849, 650, 452, 257], "900 K": [881, 683, 485, 286]}, "seebeck_coefficient_with_scattering_by_density_of_states_microvolt_per_K": {"300 K": [647, 450, 260, 124], "600 K": [794, 596, 400, 221], "900 K": [853, 655, 458, 265]}, "seebeck_coefficient_by_axis_microvolt_per_K": {"a": {"300 K": [757, 559, 364, 190], "600 K": [848, 650, 452, 257], "900 K": [881, 682, 484, 286]}, "c": {"300 K": [758, 561, 366, 190], "600 K": [850, 651, 453, 258], "900 K": [883, 685, 486, 288]}}, "conductivity_over_relaxation_time_1e18_per_ohm_m_s": {"300 K": [0.01, 0.1, 1.0, 10], "600 K": [0.01, 0.1, 1.0, 10], "900 K": [0.0098, 0.098, 0.98, 9.7]}, "conductivity_over_relaxation_time_by_axis_1e18_per_ohm_m_s": {"a": {"300 K": [0.011, 0.11, 1.1, 10], "600 K": [0.01, 0.1, 1.0, 10], "900 K": [0.01, 0.1, 1.0, 9.9]}, "c": {"300 K": [0.0098, 0.098, 0.98, 9.7], "600 K": [0.0097, 0.097, 0.97, 9.6], "900 K": [0.0094, 0.094, 0.94, 9.4]}}, "fermi_level_below_the_valence_band_top_eV": {"300 K": [-0.15, -0.09, -0.02, 0.05], "600 K": [-0.36, -0.24, -0.12, 0.0], "900 K": [-0.6, -0.42, -0.24, -0.06]}, "conductivity_mass_in_electron_masses": {"300 K": [2.7, 2.7, 2.7, 2.8], "600 K": [2.8, 2.8, 2.8, 2.8], "900 K": [2.9, 2.9, 2.9, 2.9]}, "seebeck_mass_in_electron_masses": {"300 K": [7.7, 7.7, 7.9, 8.8], "600 K": [7.8, 7.8, 7.8, 7.8], "900 K": [6.7, 6.7, 6.7, 6.6]}, "highest_power_factor_over_relaxation_time_1e10_W_per_m_K2_s": {"300 K": 36, "600 K": 66, "900 K": 80}, "doping_at_that_power_factor_per_cm3": {"300 K": 1e+21, "600 K": 1e+21, "900 K": 1e+21}, "seebeck_coefficient_at_that_power_factor_microvolt_per_K": {"300 K": 190, "600 K": 257, "900 K": 286}, "gap_of_these_bands_eV": 3.61}, "ground_state": {"method": "r²SCAN", "program": "dft", "energy_above_hull_meV_per_atom": 14, "magnetic_order": "none"}, "notes_on_the_results": {"notes": ["The bands are r²SCAN's, corrected by a fit to HSE06's own levels at 65 k-points. Near the edges the fit misses a point that is left out of it by about 6 meV, on average.", "The bands have a gap of 3.61 eV, against a gap of 2.69 eV in r²SCAN with spin–orbit coupling.", "Within 0.3 eV of their top, the valence bands have maxima at Γ (one valley, shared by 2 bands) and at Γ (one valley, 0.12 eV lower).", "The highest power factor is sought among the dopings of 10¹⁷ to 10²¹ per cm³ that give the coefficient the carriers' own sign, and leave the Fermi level within 0.5 eV of the gap. At 300, 600 and 900 K it is still rising at one of those limits.", "The remaining notes are on the crystal's structure and ground state.", "The crystal's relaxation began in space group Cc with 8 atoms in the primitive cell, and ended within 0.03 Å of the higher symmetry of space group R3c.", "The crystal lies 14 meV per atom above another structure of this formula, one from the Materials Project in space group P2_1/c."]}, "run_times": {"this_property": ["r²SCAN+SOC single point with band energies, 8 runs (8 atoms, 100 k-points): from 8 s (bands at 10 k-points) to 22 s (bands at 135 k-points) on 16 vCPUs (AMD EPYC), summing to 2.0 min.", "Gaussian-process model of a hybrid's correction to the bands, 3 runs: 8 to 9 s each on 4 vCPUs (AMD EPYC), summing to 26 s.", "HSE06+SOC single point with band energies, 2 runs (8 atoms, 48 k-points, light settings): 78 s (bands at 20 k-points) and 1.7 min (bands at 28 k-points) on 16 vCPUs (AMD EPYC).", "BoltzTraP2, band interpolation and Boltzmann transport (8 atoms, 20 bands, 637 irreducible k-points): 22 s on 4 vCPUs (AMD EPYC).", "BoltzTraP2, band interpolation and search for valleys (8 atoms, 20 bands, 637 irreducible k-points): 11 s on 4 vCPUs (AMD EPYC).", "Together these used 84 vCPU-minutes."]}}